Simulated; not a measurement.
{"formula": "Hf2FeCoIr2In2", "space_group": "P-4m2", "property": "electric field gradients and quadrupole couplings", "method": {"name": "r²SCAN", "program": "our DFT code", "known_error": "In our tests on 74 crystals, none a known magnet or with a U, 83 quadrupole couplings lay typically 10% from the measured ones, but small ones can be far off, and in four salts with nearly degenerate d orbitals Fe's Mössbauer splittings were mostly 1.6 to 3 times too large."}, "notes": ["The gradients are for atoms at rest. Vzz is the tensor's principal value of largest size. A coupling is the size of eQVzz/h, for the isotope's tabulated quadrupole moment Q (Stone, IAEA, INDC(NDS)-0833, 2021). A site's number counts its element's sites in the structure's order. The gradients are calculated with harder PAW data than usual, which can change the gradients at elements other than Ir by about a tenth.", "Spin–orbit coupling is left out, which can move the gradients at and beside Hf, Ir and In. In our tests it moved some heavy elements' by next to nothing, and Bi's in Bi₂Se₃ by over half.", "The gradients are those of the magnetic state, whose order, uneven filling of the orbitals or slight distortion can give a site a gradient or an asymmetry that the structure's symmetry forbids. Where it makes a site's atoms differ, the largest is given. An NQR line leaves out the hyperfine field of that order, which would split it.", "The remaining notes are on the crystal's structure and ground state.", "r²SCAN puts the magnetic metals Cr, Fe and Co too low in energy beside many of their compounds, so one that has been made can seem unstable, most of all where that element is among its competing phases.", "r²SCAN can give a metal moments that are too large, or that the real one lacks, and can choose the wrong order."], "caution": "Some of these results are doubtful; see the notes after them.", "structure": {"cell": {"a": 4.544, "c": 6.361}, "sites": [["Hf", "2g", 0, 0.5, 0.251], ["Fe", "1a", 0, 0, 0], ["Co", "1c", 0.5, 0.5, 0.5], ["Ir", "1b", 0.5, 0.5, 0], ["Ir", "1d", 0, 0, 0.5], ["In", "2g", 0, 0.5, 0.7491]], "relaxed_in": "r²SCAN", "starting_structure": "a calculated one from the Open Quantum Materials Database"}, "values": {"sites": {"Hf": {"Vzz_1e21_V_per_m2": -1.02, "asymmetry": 0.05, "isotope": "177Hf", "quadrupole_coupling_size_MHz": 83.3, "highest_NQR_line_MHz": 17.9}, "Fe": {"Vzz_1e21_V_per_m2": -6.66, "asymmetry": 0.06}, "Co": {"Vzz_1e21_V_per_m2": 0.66, "asymmetry": 0.66, "isotope": "59Co", "quadrupole_coupling_size_MHz": 6.66, "highest_NQR_line_MHz": 1.36}, "In": {"Vzz_1e21_V_per_m2": -1.08, "asymmetry": 0.71, "isotope": "115In", "quadrupole_coupling_size_MHz": 20.1, "highest_NQR_line_MHz": 3.21}}}, "ground_state": {"method": "r²SCAN", "program": "our DFT code", "energy_above_hull_meV_per_atom": 105, "magnetic_order": "ferrimagnetic"}, "notes_on_the_results": {"notes": ["At Ir1, a coarser mesh of k-points changes the gradient by 13%.", "At Ir2, a coarser mesh of k-points changes the gradient by 10%.", "By Löwdin's projections, Ir1's d orbitals hold 8.10 electrons, and dxy + dx²−y² − (dxz + dyz)/2 − dz² is −0.01, with z along the axis of Vzz; Ir2's d orbitals hold 8.09 electrons, and dxy + dx²−y² − (dxz + dyz)/2 − dz² is 0.00, with z along the axis of Vzz. These counts move charge from anions to cations, so they compare only between sites with like neighbours, and to about 0.03 electron. A positive imbalance makes Vzz more positive, but uneven p orbitals, which aren't counted, often outweigh it.", "The gradient at Ir1 and Ir2 is less sure than the known error says. In our repeats of gradients over 0.3 × 10²¹ V/m² that passed our other checks, our DFT code's and VASP's sizes differed by over a quarter at 17 of 48 sites of Ni and 12 of 44 of Ir, against 4% of all others.", "At Hf, Fe, Co and In, a coarser mesh of k-points may change the gradient by up to a quarter, or by 0.04 × 10²¹ V/m² where it is small.", "The remaining notes are on the crystal's structure and ground state.", "A distortion to a lower symmetry strains the crystal by up to 0.7%, which is averaged out in the structure that is given."]}, "run_times": {"this_property": ["Our DFT code, r²SCAN single point with electric field gradients, 2 runs (16 atoms, spin-polarised, 800 eV cutoff): 9.4 min (320 k-points) and 29 min (686 k-points) on 16 vCPUs (AMD EPYC).", "Our DFT code, r²SCAN single point (16 atoms, 320 k-points, spin-polarised): 2.9 min on 16 vCPUs (AMD EPYC).", "Together these used 11 vCPU-hours."]}}